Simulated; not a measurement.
{"formula": "La4MnOSe6", "space_group": "P6_3mc", "property": "vacancy", "of": {"defect": "Se vacancy", "site": ["Se", "6c", 0.1247, 0.8753, 0.0552], "charge": 0}, "method": {"name": "r²SCAN supercell, relaxed in a fixed cell", "program": "dft", "known_error": "In 25 pure metals the vacancy's energy was 0.3 eV from the measured one on average and up to 1.1 eV off, and five vacancies other than O's in compounds with a gap were 0.2 to 1.1 eV too low; no alloy or metallic compound was checked, and of magnetic compounds only two oxides, whose O vacancies were 0.3 and 0.9 eV too high."}, "notes": ["It is in an antiferromagnetic supercell of 72 atoms that repeats every 12.1 Å.", "In the compound the chemical potential of Se is at most its element's, and wherever it is lower, the vacancy costs less by as much.", "Only the neutral defect was calculated, though in a crystal with a gap a charged one may cost less.", "An element's sites are numbered in the order in which the structure lists them.", "The remaining notes are on the crystal's structure and ground state.", "r²SCAN can choose the wrong magnetic order, or give one to a crystal that really has none."], "caution": "The crystal's structure or ground state is in some doubt; see the notes after the results.", "structure": {"cell": {"a": 9.814, "c": 7.114}, "sites": [["La", "2b", "1/3", "2/3", 0], ["La", "6c", 0.1999, 0.8001, 0.4524], ["Mn", "2a", 0, 0, 0.2789], ["O", "2b", "1/3", "2/3", 0.3362], ["Se", "6c", 0.1247, 0.8753, 0.0552], ["Se", "6c", 0.47, 0.53, 0.7373]], "relaxed_in": "r²SCAN", "starting_structure": "a measured one from the Crystallography Open Database"}, "values": {"formation_energy_with_its_atom_put_in_its_element_eV": 3.85, "the_same_with_no_atom_moved_eV": 4.13, "element_as": "trigonal Se (space group P3_121)", "change_of_net_moment_muB": 0.0}, "ground_state": {"method": "r²SCAN", "program": "dft", "energy_above_hull_meV_per_atom": 5, "magnetic_order": "antiferromagnetic"}, "notes_on_the_results": {"notes": ["Of the sites that DFT relaxed, the cheapest is Se1.", "Relaxing moves the nearest atoms: 2 Mn by between 0.71 Å inwards and 0.04 Å outwards; 3 La by 0.02 Å outwards on average. The only distance that shortens by 0.4 Å or more, to under 3.6 Å, is Mn–Mn, from 3.56 to 2.97 Å.", "The crystal's gap in r²SCAN is 1.94 eV, and the vacancy leaves 1.0 electrons in it, about 0.5 eV above the valence band, and 1.0 electrons in it, about 0.9 eV above the valence band.", "A learned potential (PET-OMat) gave DFT its first guesses, and found no other low minimum by pushing the atoms around this vacancy. From the undistorted crystal, DFT reached the same energy. Also relaxed: Se2, 0.38 eV higher (its largest move is Se's 0.18 Å and its highest filled level lies about 1.6 eV above the valence band).", "The remaining notes are on the crystal's structure and ground state.", "Without a U, the gap in r²SCAN of a compound with moments on an open d shell can be several times too narrow."]}, "run_times": {"this_property": ["The learned potential PET-OMat, relaxations of a supercell with a vacancy (71 atoms, 2 defect positions): 74 s on 16 vCPUs (AMD EPYC).", "r²SCAN relaxation in a fixed cell, 4 runs (4 k-points, spin-polarised): from 1.9 min (72 atoms, 6 steps) to 8.3 min (71 atoms, 13 steps) on 16 vCPUs (AMD EPYC), summing to 19 min.", "r²SCAN single point, 4 runs (spin-polarised): from 44 s (24 atoms, 81 k-points) to 5.1 min (71 atoms, 3×3×3 k-mesh) on 16 vCPUs (AMD EPYC), summing to 9.0 min.", "r²SCAN single point (24 atoms, 12 k-points, spin-polarised): 24 s on 4 vCPUs (AMD EPYC).", "Together these used 7.7 vCPU-hours.", "Its runs, timed or not, include those on the perfect crystal, but not any shared ones behind its element's energy."]}}